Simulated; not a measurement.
{"formula": "C6H10Cl4CuN8", "space_group": "P2_1/c", "property": "magnetic ground state among collinear orders", "method": {"name": "r²SCAN+rVV10", "program": "dft", "known_error": "On insulators without a U in our tests, it told rightly whether a magnet has a net moment or is an antiferromagnet in 124 of 135, missed measured ordered moments by 0.4 μB on average, and gave an order to 9 of 22 that really have none. Its competing phases and elements may have used any of our builds. Put on one zero, their energies agreed within 0.13 meV per atom in nine of ten, but about one magnetic run in fifty ended in another state."}, "notes": ["The moments are spins alone, and a site's is that within a sphere whose radius is about 0.4 of its atom's shortest bond.", "A label such as N1 counts that element's sites, in the structure's order.", "Without a U, the gap in r²SCAN+rVV10 of a compound with moments on an open d shell can be several times too narrow."], "caution": "Some of these results are doubtful; see the notes after them.", "structure": {"cell": {"a": 13.652, "b": 6.664, "c": 7.116, "beta": 97.52}, "sites": [["Cu", "2a", 0, 0, 0], ["C", "4e", 0.138, 0.1548, 0.5296], ["C", "4e", 0.2811, 0.5797, 0.1173], ["C", "4e", 0.3821, 0.5631, 0.052], ["N", "4e", 0.1255, 0.1501, 0.0479], ["N", "4e", 0.2123, 0.0727, 0.1296], ["N", "4e", 0.2311, 0.114, 0.5996], ["N", "4e", 0.2764, 0.2145, 0.1619], ["H", "4e", 0.085, 0.0458, 0.4677], ["H", "4e", 0.2332, 0.6857, 0.0324], ["H", "4e", 0.2872, 0.626, 0.2654], ["H", "4e", 0.3775, 0.5129, 0.9055], ["H", "4e", 0.431, 0.0348, 0.6437], ["Cl", "4e", 0.067, 0.7111, 0.294], ["Cl", "4e", 0.437, 0.6921, 0.564]], "relaxed_in": "r²SCAN+rVV10", "starting_structure": "a measured one from the Crystallography Open Database"}, "values": {"magnetic_order": "ferromagnetic", "kind_of_order_is_decided_in_this_method": false, "net_moment_μB_per_formula_unit": 1.0, "magnetisation_T": 0.036, "site_moments_μB": {"Cu": 0.62, "N1": 0.05, "Cl1": 0.1}, "list_of_orders": [{"order": "spins opposed in none of the Cu–Cu pairs at 4.87 Å, none at 6.66 Å and all at 13.65 Å", "energy_meV_per_magnetic_atom": 0.0}, {"order": "parallel spins", "energy_meV_per_magnetic_atom": 0}, {"order": "spins opposed in half of the Cu–Cu pairs at 4.87 Å, all at 6.66 Å and none at 13.65 Å", "energy_meV_per_magnetic_atom": 4.5}, {"order": "spins opposed in half of the Cu–Cu pairs at 4.87 Å, all at 6.66 Å and all at 13.65 Å", "energy_meV_per_magnetic_atom": 4.5}, {"order": "spins opposed in all of the Cu–Cu pairs at 4.87 Å, none at 6.66 Å and none at 13.65 Å", "energy_meV_per_magnetic_atom": 10.2}]}, "ground_state": {"method": "r²SCAN+rVV10", "program": "dft", "energy_above_hull_meV_per_atom": 335}, "notes_on_the_results": {"notes": ["By their coarse meshes of k-points, the list's energies can be several meV off.", "The magnetic order is undecided, since the lowest states are too close to rank with confidence. One of them has opposed spins and no net moment, and the values are for another.", "This is the lowest state found from 11 collinear starts. The list's distances and energies, per Cu, are from rougher runs with fewer k-points, on the structure relaxed from parallel spins. With the full k-points, and relaxed only where that promised a gain, the best other state lies within 0.1 meV per Cu of it. The list leaves out further states, from +4.8 up."]}}